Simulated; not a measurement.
{"material": "amorphous Be₀.₉Ti₀.₁O₁.₁ on 4H-SiC", "family": "amorphous insulators on GaN and silicon carbide", "design": {"channel": "4H-SiC", "host": "Be", "guest": "Ti", "share": 0.1, "nitrogen": 0}, "what": "one periodic stack of amorphous Be₀.₉Ti₀.₁O₁.₁ and 4H-SiC(0001), with two interfaces", "formula": "Be57Ti6C120H24O81Si120", "method": "Quenched from the melt with the learned potential PET-MAD, and partly relaxed in r²SCAN with the channel's inner planes held. The barriers use this stack's line-up, HSE06 edges for the channel, and dielectric-dependent PBE0 edges for the vibrating glass. The channel is two mirrored halves, whose backs are capped with hydrogen and face each other across a gap.", "check_against_measurements": {"summary": "Barriers for holes were compared with 18 photoemission values from three groups, mostly of simple oxides on GaN. A change of insulator within one group's values was 0.63 eV off, against 1.03 eV for predicting no change, but among the metal oxides alone it was hardly better than predicting no change. Barriers for electrons failed the same check (1.6 eV off, no better than no change), and oxynitrides, the interface's own dipole and the other properties are unchecked.", "properties": {"barrier for holes": {"bar": "missed, with an error in a change of 0.63 eV, where 0.5 was allowed and predicting no change gives 1.03", "least_change_taken_as_resolved": "0.65 eV"}}, "failed": {"barrier for electrons": "an error in a change of 1.63 eV, against a bar of 0.50 and 1.60 for predicting no change"}}, "known_limit": "Against 12 measured cases on GaN and SiC, ten of this method's conduction edges were within about 0.8 eV, as often high as low. MgO's was about 3 eV too low, and that of an oxide of Al and Ti 1.5 eV too high. So a change in the barrier for electrons between insulators was no better than predicting none.", "caveats": ["By our own rule, a cell is partly crystallised if its cations' strongest Bragg peak is over half a perfect crystal's. Glassy ones have 0.15 to 0.4 of it, and some lie between.", "The hybrid's gaps of these glasses can miss those of real films by about 2 eV either way. Silica's is 9.9 eV against a measured 8.9 (Afanas'ev and Stesmans, 2000), and MgO's barriers on GaN are 2.3 eV for holes and 0.1 for electrons, against a measured 1.2 and 2.8 (Supardan and colleagues, 2019)."], "quench_ps": 14.1, "partly_crystallised": false, "strongest_bragg_peak_of_the_cations": 0.168, "barriers_ev": {"electrons": 1.379, "holes": 2.162}, "r2scan_gap_at_one_k_point_ev": 2.281, "largest_force_left_ev_angstrom": 0.046, "structure_from_learned_potential": {"lattice_angstrom": [[9.228, 5.328, 0.0], [-9.228, 5.328, 0.0], [0.0, 0.0, 43.704]], "sites_fractional": [["Si", 0.9921, 0.4889, 0.6281], ["Si", 0.1596, 0.8231, 0.6292], ["Si", 0.9969, 0.9918, 0.6279], ["Si", 0.1592, 0.3263, 0.6265], ["Si", 0.3343, 0.6608, 0.6268], ["Si", 0.329, 0.1608, 0.6264], ["Si", 0.4983, 0.4968, 0.6268], ["Si", 0.6657, 0.8379, 0.6275], ["Si", 0.4938, 0.9946, 0.6263], ["Si", 0.6581, 0.3244, 0.6255], ["Si", 0.8296, 0.6633, 0.6273], ["Si", 0.8296, 0.1607, 0.6254], ["C", 0.163, 0.659, 0.6146], ["C", 0.3254, 0.9919, 0.6128], ["C", 0.1625, 0.161, 0.6133], ["C", 0.3297, 0.493, 0.6127], ["C", 0.4967, 0.8303, 0.6121], ["C", 0.4953, 0.3293, 0.6118], ["C", 0.6649, 0.667, 0.6135], ["C", 0.8339, 0.997, 0.6122], ["C", 0.6624, 0.1612, 0.6121], ["C", 0.8278, 0.4948, 0.6136], ["C", 0.9971, 0.8264, 0.6129], ["C", 0.9952, 0.3285, 0.6114], ["Si", 0.166, 0.6655, 0.5702], ["Si", 0.3312, 0.9979, 0.5696], ["Si", 0.1657, 0.1655, 0.5697], ["Si", 0.3326, 0.4987, 0.5695], ["Si", 0.4995, 0.8329, 0.5693], ["Si", 0.4991, 0.3328, 0.569], ["Si", 0.6667, 0.6673, 0.5698], ["Si", 0.8337, 0.9993, 0.5693], ["Si", 0.6659, 0.1658, 0.5691], ["Si", 0.8326, 0.4993, 0.5697], ["Si", 0.9996, 0.8322, 0.5697], ["Si", 0.9993, 0.3329, 0.569], ["C", 0.1667, 0.5, 0.5552], ["C", 0.3333, 0.8333, 0.5552], ["C", 0.1667, 1.0, 0.5552], ["C", 0.3333, 0.3333, 0.5552], ["C", 0.5, 0.6667, 0.5552], ["C", 0.5, 0.1667, 0.5552], ["C", 0.6667, 0.5, 0.5552], ["C", 0.8333, 0.8333, 0.5552], ["C", 0.6667, 1.0, 0.5552], ["C", 0.8333, 0.3333, 0.5552], ["C", 0.0, 0.6667, 0.5552], ["C", 0.0, 0.1667, 0.5552], ["Si", 0.1667, 0.5, 0.5118], ["Si", 0.3333, 0.8333, 0.5118], ["Si", 0.1667, 1.0, 0.5118], ["Si", 0.3333, 0.3333, 0.5118], ["Si", 0.5, 0.6667, 0.5118], ["Si", 0.5, 0.1667, 0.5118], ["Si", 0.6667, 0.5, 0.5118], ["Si", 0.8333, 0.8333, 0.5118], ["Si", 0.6667, 1.0, 0.5118], ["Si", 0.8333, 0.3333, 0.5118], ["Si", 0.0, 0.6667, 0.5118], ["Si", 0.0, 0.1667, 0.5118], ["C", 0.1667, 0.6667, 0.4974], ["C", 0.3333, 0.0, 0.4974], ["C", 0.1667, 0.1667, 0.4974], ["C", 0.3333, 0.5, 0.4974], ["C", 0.5, 0.8333, 0.4974], ["C", 0.5, 0.3333, 0.4974], ["C", 0.6667, 0.6667, 0.4974], ["C", 0.8333, 0.0, 0.4974], ["C", 0.6667, 0.1667, 0.4974], ["C", 0.8333, 0.5, 0.4974], ["C", 0.0, 0.8333, 0.4974], ["C", 0.0, 0.3333, 0.4974], ["Si", 0.1667, 0.6667, 0.4542], ["Si", 0.3333, 0.0, 0.4542], ["Si", 0.1667, 0.1667, 0.4542], ["Si", 0.3333, 0.5, 0.4542], ["Si", 0.5, 0.8333, 0.4542], ["Si", 0.5, 0.3333, 0.4542], ["Si", 0.6667, 0.6667, 0.4542], ["Si", 0.8333, 0.0, 0.4542], ["Si", 0.6667, 0.1667, 0.4542], ["Si", 0.8333, 0.5, 0.4542], ["Si", 0.0, 0.8333, 0.4542], ["Si", 0.0, 0.3333, 0.4542], ["C", 1.0, 0.5, 0.4399], ["C", 0.1667, 0.8333, 0.4399], ["C", 0.0, 0.0, 0.4399], ["C", 0.1667, 0.3333, 0.4399], ["C", 0.3333, 0.6667, 0.4399], ["C", 0.3333, 0.1667, 0.4399], ["C", 0.5, 0.5, 0.4399], ["C", 0.6667, 0.8333, 0.4399], ["C", 0.5, 1.0, 0.4399], ["C", 0.6667, 0.3333, 0.4399], ["C", 0.8333, 0.6667, 0.4399], ["C", 0.8333, 0.1667, 0.4399], ["Si", 1.0, 0.5, 0.3966], ["Si", 0.1667, 0.8333, 0.3966], ["Si", 0.0, 0.0, 0.3966], ["Si", 0.1667, 0.3333, 0.3966], ["Si", 0.3333, 0.6667, 0.3966], ["Si", 0.3333, 0.1667, 0.3966], ["Si", 0.5, 0.5, 0.3966], ["Si", 0.6667, 0.8333, 0.3966], ["Si", 0.5, 1.0, 0.3966], ["Si", 0.6667, 0.3333, 0.3966], ["Si", 0.8333, 0.6667, 0.3966], ["Si", 0.8333, 0.1667, 0.3966], ["C", 0.1667, 0.6667, 0.3822], ["C", 0.3333, 0.0, 0.3822], ["C", 0.1667, 0.1667, 0.3822], ["C", 0.3333, 0.5, 0.3822], ["C", 0.5, 0.8333, 0.3822], ["C", 0.5, 0.3333, 0.3822], ["C", 0.6667, 0.6667, 0.3822], ["C", 0.8333, 0.0, 0.3822], ["C", 0.6667, 0.1667, 0.3822], ["C", 0.8333, 0.5, 0.3822], ["C", 0.0, 0.8333, 0.3822], ["C", 0.0, 0.3333, 0.3822], ["H", 0.1667, 0.6667, 0.3577], ["H", 0.3333, 0.0, 0.3577], ["H", 0.1667, 0.1667, 0.3577], ["H", 0.3333, 0.5, 0.3577], ["H", 0.5, 0.8333, 0.3577], ["H", 0.5, 0.3333, 0.3577], ["H", 0.6667, 0.6667, 0.3577], ["H", 0.8333, 0.0, 0.3577], ["H", 0.6667, 0.1667, 0.3577], ["H", 0.8333, 0.5, 0.3577], ["H", 0.0, 0.8333, 0.3577], ["H", 0.0, 0.3333, 0.3577], ["Si", 0.0021, 0.5134, 0.9994], ["Si", 0.1776, 0.8447, 0.0011], ["Si", 0.0064, 0.015, 0.9998], ["Si", 0.1763, 0.3436, 0.9988], ["Si", 0.3299, 0.6688, 0.9992], ["Si", 0.3329, 0.1712, 0.0004], ["Si", 0.5127, 0.5106, 0.9971], ["Si", 0.6772, 0.8419, 0.0002], ["Si", 0.5055, 0.0144, 0.0], ["Si", 0.676, 0.3388, 0.0021], ["Si", 0.8382, 0.6733, 0.0016], ["Si", 0.8335, 0.1684, 0.0009], ["C", 0.1692, 0.6735, 0.0153], ["C", 0.3391, 0.0095, 0.0158], ["C", 0.1711, 0.177, 0.015], ["C", 0.3426, 0.5082, 0.013], ["C", 0.5031, 0.8399, 0.0111], ["C", 0.5047, 0.3397, 0.0123], ["C", 0.671, 0.6734, 0.0148], ["C", 0.8384, 0.0065, 0.0157], ["C", 0.6716, 0.1719, 0.0162], ["C", 0.8375, 0.5077, 0.0161], ["C", 0.0065, 0.8437, 0.0129], ["C", 0.0045, 0.3417, 0.0115], ["Si", 0.1668, 0.6675, 0.0579], ["Si", 0.3343, 0.0016, 0.0582], ["Si", 0.1671, 0.1684, 0.0578], ["Si", 0.3354, 0.5013, 0.0569], ["Si", 0.5003, 0.8343, 0.0566], ["Si", 0.5005, 0.3348, 0.057], ["Si", 0.6666, 0.6673, 0.0577], ["Si", 0.8342, 0.0009, 0.0581], ["Si", 0.6672, 0.1671, 0.0584], ["Si", 0.8343, 0.5012, 0.0584], ["Si", 0.0011, 0.8354, 0.0572], ["Si", 0.001, 0.335, 0.0567], ["C", 0.1667, 0.5, 0.0719], ["C", 0.3333, 0.8333, 0.0719], ["C", 0.1667, 1.0, 0.0719], ["C", 0.3333, 0.3333, 0.0719], ["C", 0.5, 0.6667, 0.0719], ["C", 0.5, 0.1667, 0.0719], ["C", 0.6667, 0.5, 0.0719], ["C", 0.8333, 0.8333, 0.0719], ["C", 0.6667, 1.0, 0.0719], ["C", 0.8333, 0.3333, 0.0719], ["C", 0.0, 0.6667, 0.0719], ["C", 0.0, 0.1667, 0.0719], ["Si", 0.1667, 0.5, 0.1152], ["Si", 0.3333, 0.8333, 0.1152], ["Si", 0.1667, 1.0, 0.1152], ["Si", 0.3333, 0.3333, 0.1152], ["Si", 0.5, 0.6667, 0.1152], ["Si", 0.5, 0.1667, 0.1152], ["Si", 0.6667, 0.5, 0.1152], ["Si", 0.8333, 0.8333, 0.1152], ["Si", 0.6667, 1.0, 0.1152], ["Si", 0.8333, 0.3333, 0.1152], ["Si", 0.0, 0.6667, 0.1152], ["Si", 0.0, 0.1667, 0.1152], ["C", 0.1667, 0.6667, 0.1297], ["C", 0.3333, 0.0, 0.1297], ["C", 0.1667, 0.1667, 0.1297], ["C", 0.3333, 0.5, 0.1297], ["C", 0.5, 0.8333, 0.1297], ["C", 0.5, 0.3333, 0.1297], ["C", 0.6667, 0.6667, 0.1297], ["C", 0.8333, 0.0, 0.1297], ["C", 0.6667, 0.1667, 0.1297], ["C", 0.8333, 0.5, 0.1297], ["C", 0.0, 0.8333, 0.1297], ["C", 0.0, 0.3333, 0.1297], ["Si", 0.1667, 0.6667, 0.1728], ["Si", 0.3333, 0.0, 0.1728], ["Si", 0.1667, 0.1667, 0.1728], ["Si", 0.3333, 0.5, 0.1728], ["Si", 0.5, 0.8333, 0.1728], ["Si", 0.5, 0.3333, 0.1728], ["Si", 0.6667, 0.6667, 0.1728], ["Si", 0.8333, 0.0, 0.1728], ["Si", 0.6667, 0.1667, 0.1728], ["Si", 0.8333, 0.5, 0.1728], ["Si", 0.0, 0.8333, 0.1728], ["Si", 0.0, 0.3333, 0.1728], ["C", 1.0, 0.5, 0.1871], ["C", 0.1667, 0.8333, 0.1871], ["C", 0.0, 0.0, 0.1871], ["C", 0.1667, 0.3333, 0.1871], ["C", 0.3333, 0.6667, 0.1871], ["C", 0.3333, 0.1667, 0.1871], ["C", 0.5, 0.5, 0.1871], ["C", 0.6667, 0.8333, 0.1871], ["C", 0.5, 1.0, 0.1871], ["C", 0.6667, 0.3333, 0.1871], ["C", 0.8333, 0.6667, 0.1871], ["C", 0.8333, 0.1667, 0.1871], ["Si", 1.0, 0.5, 0.2304], ["Si", 0.1667, 0.8333, 0.2304], ["Si", 0.0, 0.0, 0.2304], ["Si", 0.1667, 0.3333, 0.2304], ["Si", 0.3333, 0.6667, 0.2304], ["Si", 0.3333, 0.1667, 0.2304], ["Si", 0.5, 0.5, 0.2304], ["Si", 0.6667, 0.8333, 0.2304], ["Si", 0.5, 1.0, 0.2304], ["Si", 0.6667, 0.3333, 0.2304], ["Si", 0.8333, 0.6667, 0.2304], ["Si", 0.8333, 0.1667, 0.2304], ["C", 0.1667, 0.6667, 0.2449], ["C", 0.3333, 0.0, 0.2449], ["C", 0.1667, 0.1667, 0.2449], ["C", 0.3333, 0.5, 0.2449], ["C", 0.5, 0.8333, 0.2449], ["C", 0.5, 0.3333, 0.2449], ["C", 0.6667, 0.6667, 0.2449], ["C", 0.8333, 0.0, 0.2449], ["C", 0.6667, 0.1667, 0.2449], ["C", 0.8333, 0.5, 0.2449], ["C", 0.0, 0.8333, 0.2449], ["C", 0.0, 0.3333, 0.2449], ["H", 0.1667, 0.6667, 0.2694], ["H", 0.3333, 0.0, 0.2694], ["H", 0.1667, 0.1667, 0.2694], ["H", 0.3333, 0.5, 0.2694], ["H", 0.5, 0.8333, 0.2694], ["H", 0.5, 0.3333, 0.2694], ["H", 0.6667, 0.6667, 0.2694], ["H", 0.8333, 0.0, 0.2694], ["H", 0.6667, 0.1667, 0.2694], ["H", 0.8333, 0.5, 0.2694], ["H", 0.0, 0.8333, 0.2694], ["H", 0.0, 0.3333, 0.2694], ["Be", 0.847, 0.0153, 0.9494], ["O", 0.6977, 0.8772, 0.7631], ["O", 0.2019, 0.3507, 0.9609], ["O", 0.3082, 0.4507, 0.7082], ["Be", 0.9493, 0.1931, 0.7352], ["Be", 0.7667, 0.0225, 0.6854], ["O", 0.1044, 0.5642, 0.8676], ["O", 0.2526, 0.3801, 0.8589], ["Be", 0.0955, 0.7655, 0.8896], ["O", 0.6287, 0.1106, 0.8073], ["Be", 0.8078, 0.6374, 0.9008], ["O", 0.8518, 0.0272, 0.9126], ["Be", 0.839, 0.1713, 0.9054], ["O", 0.1756, 0.023, 0.7593], ["O", 0.3997, 0.1698, 0.8], ["O", 0.7289, 0.4818, 0.9183], ["Be", 0.6518, 0.7513, 0.8394], ["O", 0.1702, 0.1645, 0.7087], ["O", 0.6364, 0.9924, 0.711], ["O", 0.7751, 0.8704, 0.86], ["Be", 0.2508, 0.8532, 0.836], ["Be", 0.7853, 0.8735, 0.895], ["Be", 0.3288, 0.2824, 0.7929], ["Be", 0.7559, 0.363, 0.9003], ["Be", 0.0748, 0.5729, 0.7501], ["Ti", 0.078, 0.3903, 0.8559], ["Ti", 0.7257, 0.016, 0.7925], ["O", 0.7353, 0.2239, 0.9156], ["O", 0.4582, 0.4365, 0.9009], ["O", 0.5763, 0.4587, 0.7195], ["O", 0.1303, 0.3159, 0.6632], ["O", 0.9843, 0.3562, 0.821], ["O", 0.8376, 0.1625, 0.663], ["O", 0.0536, 0.1881, 0.7588], ["O", 0.6693, 0.8743, 0.6638], ["Be", 0.4839, 0.1394, 0.678], ["O", 0.1974, 0.887, 0.8669], ["O", 0.4909, 0.6459, 0.8574], ["Be", 0.8211, 0.507, 0.9516], ["O", 0.8799, 0.04, 0.7125], ["Be", 0.7928, 0.6707, 0.7831], ["O", 0.6309, 0.262, 0.7587], ["O", 0.3593, 0.6612, 0.6637], ["O", 0.2945, 0.5531, 0.9085], ["O", 0.4408, 0.4195, 0.8156], ["Ti", 0.369, 0.0534, 0.8767], ["Be", 0.1656, 0.313, 0.6991], ["O", 0.5113, 0.0564, 0.9634], ["O", 0.1823, 0.2, 0.9114], ["Be", 0.3208, 0.8267, 0.7482], ["Be", 0.7985, 0.2948, 0.7592], ["Be", 0.3139, 0.2992, 0.8895], ["O", 0.1806, 0.208, 0.8101], ["O", 0.678, 0.5211, 0.7712], ["O", 0.8332, 0.6598, 0.666], ["O", 0.8095, 0.4046, 0.8673], ["O", 0.9729, 0.4531, 0.665], ["Be", 0.9567, 0.4636, 0.7028], ["O", 0.7446, 0.731, 0.913], ["Ti", 0.6894, 0.48, 0.6873], ["Be", 0.9058, 0.9971, 0.844], ["O", 0.4525, 0.6256, 0.77], ["Be", 0.038, 0.8814, 0.7493], ["O", 0.9961, 0.5491, 0.9623], ["O", 0.2263, 0.6743, 0.7651], ["O", 0.8928, 0.052, 0.8111], ["Be", 0.6097, 0.4955, 0.8054], ["O", 0.1627, 0.7145, 0.9147], ["Be", 0.9782, 0.3055, 0.6751], ["Be", 0.1635, 0.6976, 0.9492], ["Be", 0.0416, 0.1594, 0.7929], ["O", 0.0006, 0.8666, 0.7145], ["O", 0.3034, 0.1478, 0.9633], ["Be", 0.3048, 0.1534, 0.6981], ["O", 0.8012, 0.1348, 0.964], ["O", 0.794, 0.4397, 0.7134], ["O", 0.3092, 0.5991, 0.8188], ["Be", 0.6822, 0.1844, 0.9496], ["Be", 0.1783, 0.1849, 0.9465], ["O", 0.7112, 0.3426, 0.9654], ["Be", 0.0397, 0.747, 0.8011], ["Be", 0.4878, 0.1178, 0.7421], ["O", 0.6902, 0.6778, 0.8098], ["O", 0.9932, 0.9641, 0.6647], ["O", 0.3996, 0.9795, 0.7615], ["O", 0.4896, 0.0029, 0.6634], ["Be", 0.1979, 0.6139, 0.8973], ["O", 0.0028, 0.325, 0.7106], ["O", 0.9378, 0.4449, 0.7675], ["O", 0.8227, 0.6551, 0.9641], ["Be", 0.3163, 0.6268, 0.7845], ["Be", 0.5371, 0.0306, 0.8357], ["Be", 0.743, 0.9869, 0.7354], ["O", 0.3357, 0.3224, 0.7578], ["O", 0.3718, 0.0539, 0.9151], ["Be", 0.4134, 0.5475, 0.8876], ["Be", 0.6717, 0.4214, 0.7449], ["Be", 0.9875, 0.8156, 0.681], ["O", 0.0662, 0.6111, 0.7163], ["O", 0.5876, 0.8362, 0.8148], ["Be", 0.9641, 0.4713, 0.803], ["O", 0.2834, 0.6385, 0.9626], ["Ti", 0.4925, 0.8315, 0.6935], ["Be", 0.4193, 0.568, 0.684], ["Be", 0.6806, 0.3027, 0.8483], ["O", 0.0091, 0.0519, 0.9627], ["O", 0.7997, 0.1482, 0.7568], ["O", 0.4066, 0.8801, 0.8433], ["O", 0.9677, 0.6014, 0.8202], ["Be", 0.6012, 0.7426, 0.7863], ["O", 0.6322, 0.3097, 0.6635], ["Be", 0.5702, 0.2212, 0.7947], ["O", 0.3431, 0.207, 0.8604], ["O", 0.5166, 0.6891, 0.7095], ["Be", 0.1755, 0.7385, 0.6973], ["O", 0.719, 0.8491, 0.9632], ["O", 0.3426, 0.1556, 0.6633], ["O", 0.2128, 0.8561, 0.9642], ["O", 0.3281, 0.8172, 0.7121], ["O", 0.1312, 0.8005, 0.6671], ["O", 0.5094, 0.5052, 0.6641], ["O", 0.9794, 0.2649, 0.8876], ["Be", 0.2835, 0.0077, 0.7828], ["Be", 0.1891, 0.1946, 0.8448], ["O", 0.1943, 0.8714, 0.8062], ["Be", 0.3479, 0.0252, 0.95], ["O", 0.6267, 0.3553, 0.8213], ["Be", 0.0356, 0.1452, 0.8936], ["Be", 0.7182, 0.7106, 0.9485], ["Be", 0.373, 0.5036, 0.8342], ["Be", 0.2682, 0.5055, 0.9426], ["Be", 0.4338, 0.7446, 0.8351], ["Be", 0.0083, 0.0127, 0.702], ["Be", 0.5668, 0.4714, 0.9263], ["Be", 0.94, 0.5644, 0.8567], ["O", 0.9511, 0.764, 0.7746], ["Ti", 0.4385, 0.4985, 0.7394], ["O", 0.5449, 0.5349, 0.9589], ["O", 0.045, 0.0882, 0.8612], ["O", 0.4372, 0.1474, 0.7114], ["O", 0.9356, 0.6796, 0.8802], ["Be", 0.4516, 0.2821, 0.8296], ["O", 0.5617, 0.1456, 0.8605], ["Be", 0.1824, 0.1672, 0.7473]]}, "structure_after_r2scan": {"lattice_angstrom": [[9.228, 5.328, 0.0], [-9.228, 5.328, 0.0], [0.0, 0.0, 43.704]], "sites_fractional": [["Si", 0.9909, 0.4873, 0.6282], ["Si", 0.1588, 0.8221, 0.6289], ["Si", 0.9957, 0.99, 0.6278], ["Si", 0.1582, 0.3248, 0.6268], ["Si", 0.3333, 0.6588, 0.6269], ["Si", 0.328, 0.1594, 0.6264], ["Si", 0.4965, 0.4954, 0.6263], ["Si", 0.6646, 0.8363, 0.6273], ["Si", 0.4927, 0.9928, 0.6262], ["Si", 0.6571, 0.3231, 0.6255], ["Si", 0.8281, 0.6612, 0.6269], ["Si", 0.8293, 0.1597, 0.6262], ["C", 0.1622, 0.6575, 0.6149], ["C", 0.3249, 0.9909, 0.6128], ["C", 0.1616, 0.1596, 0.6135], ["C", 0.3282, 0.4915, 0.6126], ["C", 0.4955, 0.8284, 0.6121], ["C", 0.4944, 0.3281, 0.6118], ["C", 0.6637, 0.6657, 0.6135], ["C", 0.833, 0.9961, 0.6124], ["C", 0.662, 0.1598, 0.6124], ["C", 0.8272, 0.4933, 0.6135], ["C", 0.9961, 0.825, 0.6128], ["C", 0.9943, 0.3273, 0.6118], ["Si", 0.1659, 0.6651, 0.5703], ["Si", 0.3311, 0.9976, 0.5696], ["Si", 0.1656, 0.1653, 0.5698], ["Si", 0.3323, 0.4983, 0.5695], ["Si", 0.4993, 0.8326, 0.5693], ["Si", 0.4987, 0.3325, 0.5691], ["Si", 0.6665, 0.6672, 0.5698], ["Si", 0.8337, 0.9994, 0.5695], ["Si", 0.666, 0.1656, 0.5693], ["Si", 0.8325, 0.4989, 0.5697], ["Si", 0.9995, 0.832, 0.5696], ["Si", 0.999, 0.3325, 0.5692], ["C", 0.1667, 0.5, 0.5552], ["C", 0.3333, 0.8333, 0.5552], ["C", 0.1667, 1.0, 0.5552], ["C", 0.3333, 0.3333, 0.5552], ["C", 0.5, 0.6667, 0.5552], ["C", 0.5, 0.1667, 0.5552], ["C", 0.6667, 0.5, 0.5552], ["C", 0.8333, 0.8333, 0.5552], ["C", 0.6667, 1.0, 0.5552], ["C", 0.8333, 0.3333, 0.5552], ["C", 0.0, 0.6667, 0.5552], ["C", 0.0, 0.1667, 0.5552], ["Si", 0.1667, 0.5, 0.5118], ["Si", 0.3333, 0.8333, 0.5118], ["Si", 0.1667, 1.0, 0.5118], ["Si", 0.3333, 0.3333, 0.5118], ["Si", 0.5, 0.6667, 0.5118], ["Si", 0.5, 0.1667, 0.5118], ["Si", 0.6667, 0.5, 0.5118], ["Si", 0.8333, 0.8333, 0.5118], ["Si", 0.6667, 1.0, 0.5118], ["Si", 0.8333, 0.3333, 0.5118], ["Si", 0.0, 0.6667, 0.5118], ["Si", 0.0, 0.1667, 0.5118], ["C", 0.1667, 0.6667, 0.4974], ["C", 0.3333, 0.0, 0.4974], ["C", 0.1667, 0.1667, 0.4974], ["C", 0.3333, 0.5, 0.4974], ["C", 0.5, 0.8333, 0.4974], ["C", 0.5, 0.3333, 0.4974], ["C", 0.6667, 0.6667, 0.4974], ["C", 0.8333, 0.0, 0.4974], ["C", 0.6667, 0.1667, 0.4974], ["C", 0.8333, 0.5, 0.4974], ["C", 0.0, 0.8333, 0.4974], ["C", 0.0, 0.3333, 0.4974], ["Si", 0.1667, 0.6667, 0.4542], ["Si", 0.3333, 0.0, 0.4542], ["Si", 0.1667, 0.1667, 0.4542], ["Si", 0.3333, 0.5, 0.4542], ["Si", 0.5, 0.8333, 0.4542], ["Si", 0.5, 0.3333, 0.4542], ["Si", 0.6667, 0.6667, 0.4542], ["Si", 0.8333, 0.0, 0.4542], ["Si", 0.6667, 0.1667, 0.4542], ["Si", 0.8333, 0.5, 0.4542], ["Si", 0.0, 0.8333, 0.4542], ["Si", 0.0, 0.3333, 0.4542], ["C", 1.0, 0.5, 0.4399], ["C", 0.1667, 0.8333, 0.4399], ["C", 0.0, 0.0, 0.4399], ["C", 0.1667, 0.3333, 0.4399], ["C", 0.3333, 0.6667, 0.4399], ["C", 0.3333, 0.1667, 0.4399], ["C", 0.5, 0.5, 0.4399], ["C", 0.6667, 0.8333, 0.4399], ["C", 0.5, 1.0, 0.4399], ["C", 0.6667, 0.3333, 0.4399], ["C", 0.8333, 0.6667, 0.4399], ["C", 0.8333, 0.1667, 0.4399], ["Si", 1.0, 0.5, 0.3966], ["Si", 0.1667, 0.8333, 0.3966], ["Si", 0.0, 0.0, 0.3966], ["Si", 0.1667, 0.3333, 0.3966], ["Si", 0.3333, 0.6667, 0.3966], ["Si", 0.3333, 0.1667, 0.3966], ["Si", 0.5, 0.5, 0.3966], ["Si", 0.6667, 0.8333, 0.3966], ["Si", 0.5, 1.0, 0.3966], ["Si", 0.6667, 0.3333, 0.3966], ["Si", 0.8333, 0.6667, 0.3966], ["Si", 0.8333, 0.1667, 0.3966], ["C", 0.1667, 0.6667, 0.3822], ["C", 0.3333, 0.0, 0.3822], ["C", 0.1667, 0.1667, 0.3822], ["C", 0.3333, 0.5, 0.3822], ["C", 0.5, 0.8333, 0.3822], ["C", 0.5, 0.3333, 0.3822], ["C", 0.6667, 0.6667, 0.3822], ["C", 0.8333, 0.0, 0.3822], ["C", 0.6667, 0.1667, 0.3822], ["C", 0.8333, 0.5, 0.3822], ["C", 0.0, 0.8333, 0.3822], ["C", 0.0, 0.3333, 0.3822], ["H", 0.1667, 0.6667, 0.3577], ["H", 0.3333, 0.0, 0.3577], ["H", 0.1667, 0.1667, 0.3577], ["H", 0.3333, 0.5, 0.3577], ["H", 0.5, 0.8333, 0.3577], ["H", 0.5, 0.3333, 0.3577], ["H", 0.6667, 0.6667, 0.3577], ["H", 0.8333, 0.0, 0.3577], ["H", 0.6667, 0.1667, 0.3577], ["H", 0.8333, 0.5, 0.3577], ["H", 0.0, 0.8333, 0.3577], ["H", 0.0, 0.3333, 0.3577], ["Si", 0.0012, 0.5108, 0.9994], ["Si", 0.1766, 0.8424, 0.0009], ["Si", 0.0052, 0.0125, 0.9997], ["Si", 0.1753, 0.3414, 0.9988], ["Si", 0.3291, 0.6667, 0.9992], ["Si", 0.3319, 0.1689, 0.0003], ["Si", 0.5114, 0.5085, 0.9972], ["Si", 0.6763, 0.8398, 0.0002], ["Si", 0.5047, 0.012, 1.0], ["Si", 0.6748, 0.3366, 0.002], ["Si", 0.8373, 0.6711, 0.0015], ["Si", 0.8325, 0.1664, 0.0007], ["C", 0.1686, 0.6717, 0.0152], ["C", 0.3382, 0.0074, 0.0157], ["C", 0.1704, 0.1749, 0.015], ["C", 0.3418, 0.5065, 0.013], ["C", 0.5024, 0.8379, 0.011], ["C", 0.5037, 0.3376, 0.0122], ["C", 0.6703, 0.6715, 0.0148], ["C", 0.8376, 0.0048, 0.0157], ["C", 0.6708, 0.1701, 0.0162], ["C", 0.8366, 0.5056, 0.0161], ["C", 0.0057, 0.8417, 0.0127], ["C", 0.0036, 0.3396, 0.0115], ["Si", 0.1666, 0.6672, 0.0578], ["Si", 0.3342, 0.0013, 0.058], ["Si", 0.167, 0.1681, 0.0577], ["Si", 0.3354, 0.501, 0.0569], ["Si", 0.5001, 0.8339, 0.0565], ["Si", 0.5002, 0.3342, 0.0569], ["Si", 0.6665, 0.6669, 0.0577], ["Si", 0.8341, 0.0006, 0.0581], ["Si", 0.6671, 0.1668, 0.0583], ["Si", 0.8341, 0.5009, 0.0583], ["Si", 0.001, 0.835, 0.0571], ["Si", 0.0007, 0.3345, 0.0566], ["C", 0.1667, 0.5, 0.0719], ["C", 0.3333, 0.8333, 0.0719], ["C", 0.1667, 1.0, 0.0719], ["C", 0.3333, 0.3333, 0.0719], ["C", 0.5, 0.6667, 0.0719], ["C", 0.5, 0.1667, 0.0719], ["C", 0.6667, 0.5, 0.0719], ["C", 0.8333, 0.8333, 0.0719], ["C", 0.6667, 1.0, 0.0719], ["C", 0.8333, 0.3333, 0.0719], ["C", 0.0, 0.6667, 0.0719], ["C", 0.0, 0.1667, 0.0719], ["Si", 0.1667, 0.5, 0.1152], ["Si", 0.3333, 0.8333, 0.1152], ["Si", 0.1667, 1.0, 0.1152], ["Si", 0.3333, 0.3333, 0.1152], ["Si", 0.5, 0.6667, 0.1152], ["Si", 0.5, 0.1667, 0.1152], ["Si", 0.6667, 0.5, 0.1152], ["Si", 0.8333, 0.8333, 0.1152], ["Si", 0.6667, 1.0, 0.1152], ["Si", 0.8333, 0.3333, 0.1152], ["Si", 0.0, 0.6667, 0.1152], ["Si", 0.0, 0.1667, 0.1152], ["C", 0.1667, 0.6667, 0.1297], ["C", 0.3333, 0.0, 0.1297], ["C", 0.1667, 0.1667, 0.1297], ["C", 0.3333, 0.5, 0.1297], ["C", 0.5, 0.8333, 0.1297], ["C", 0.5, 0.3333, 0.1297], ["C", 0.6667, 0.6667, 0.1297], ["C", 0.8333, 0.0, 0.1297], ["C", 0.6667, 0.1667, 0.1297], ["C", 0.8333, 0.5, 0.1297], ["C", 0.0, 0.8333, 0.1297], ["C", 0.0, 0.3333, 0.1297], ["Si", 0.1667, 0.6667, 0.1728], ["Si", 0.3333, 0.0, 0.1728], ["Si", 0.1667, 0.1667, 0.1728], ["Si", 0.3333, 0.5, 0.1728], ["Si", 0.5, 0.8333, 0.1728], ["Si", 0.5, 0.3333, 0.1728], ["Si", 0.6667, 0.6667, 0.1728], ["Si", 0.8333, 0.0, 0.1728], ["Si", 0.6667, 0.1667, 0.1728], ["Si", 0.8333, 0.5, 0.1728], ["Si", 0.0, 0.8333, 0.1728], ["Si", 0.0, 0.3333, 0.1728], ["C", 1.0, 0.5, 0.1871], ["C", 0.1667, 0.8333, 0.1871], ["C", 0.0, 0.0, 0.1871], ["C", 0.1667, 0.3333, 0.1871], ["C", 0.3333, 0.6667, 0.1871], ["C", 0.3333, 0.1667, 0.1871], ["C", 0.5, 0.5, 0.1871], ["C", 0.6667, 0.8333, 0.1871], ["C", 0.5, 1.0, 0.1871], ["C", 0.6667, 0.3333, 0.1871], ["C", 0.8333, 0.6667, 0.1871], ["C", 0.8333, 0.1667, 0.1871], ["Si", 1.0, 0.5, 0.2304], ["Si", 0.1667, 0.8333, 0.2304], ["Si", 0.0, 0.0, 0.2304], ["Si", 0.1667, 0.3333, 0.2304], ["Si", 0.3333, 0.6667, 0.2304], ["Si", 0.3333, 0.1667, 0.2304], ["Si", 0.5, 0.5, 0.2304], ["Si", 0.6667, 0.8333, 0.2304], ["Si", 0.5, 1.0, 0.2304], ["Si", 0.6667, 0.3333, 0.2304], ["Si", 0.8333, 0.6667, 0.2304], ["Si", 0.8333, 0.1667, 0.2304], ["C", 0.1667, 0.6667, 0.2449], ["C", 0.3333, 0.0, 0.2449], ["C", 0.1667, 0.1667, 0.2449], ["C", 0.3333, 0.5, 0.2449], ["C", 0.5, 0.8333, 0.2449], ["C", 0.5, 0.3333, 0.2449], ["C", 0.6667, 0.6667, 0.2449], ["C", 0.8333, 0.0, 0.2449], ["C", 0.6667, 0.1667, 0.2449], ["C", 0.8333, 0.5, 0.2449], ["C", 0.0, 0.8333, 0.2449], ["C", 0.0, 0.3333, 0.2449], ["H", 0.1667, 0.6667, 0.2694], ["H", 0.3333, 0.0, 0.2694], ["H", 0.1667, 0.1667, 0.2694], ["H", 0.3333, 0.5, 0.2694], ["H", 0.5, 0.8333, 0.2694], ["H", 0.5, 0.3333, 0.2694], ["H", 0.6667, 0.6667, 0.2694], ["H", 0.8333, 0.0, 0.2694], ["H", 0.6667, 0.1667, 0.2694], ["H", 0.8333, 0.5, 0.2694], ["H", 0.0, 0.8333, 0.2694], ["H", 0.0, 0.3333, 0.2694], ["Be", 0.8435, 0.0107, 0.9494], ["O", 0.6911, 0.8639, 0.763], ["O", 0.202, 0.3475, 0.9609], ["O", 0.3057, 0.4423, 0.7085], ["Be", 0.9483, 0.1765, 0.7353], ["Be", 0.7646, 0.0181, 0.6854], ["O", 0.0998, 0.5563, 0.8674], ["O", 0.247, 0.3678, 0.8592], ["Be", 0.0905, 0.7552, 0.8891], ["O", 0.6228, 0.0967, 0.8069], ["Be", 0.8026, 0.6301, 0.9006], ["O", 0.8445, 0.0191, 0.9124], ["Be", 0.8328, 0.1635, 0.9048], ["O", 0.1727, 0.0067, 0.7589], ["O", 0.3942, 0.1554, 0.7997], ["O", 0.7262, 0.4762, 0.9184], ["Be", 0.6465, 0.7386, 0.8393], ["O", 0.1659, 0.1532, 0.7088], ["O", 0.6318, 0.9861, 0.7114], ["O", 0.768, 0.8587, 0.8601], ["Be", 0.2453, 0.8381, 0.8359], ["Be", 0.7789, 0.8648, 0.8951], ["Be", 0.3206, 0.2653, 0.7931], ["Be", 0.7508, 0.3567, 0.9002], ["Be", 0.0676, 0.5572, 0.7486], ["Ti", 0.0742, 0.3826, 0.8554], ["Ti", 0.7203, 0.0029, 0.7923], ["O", 0.7304, 0.2173, 0.9153], ["O", 0.4535, 0.4278, 0.9012], ["O", 0.5569, 0.4348, 0.7188], ["O", 0.131, 0.3165, 0.6634], ["O", 0.9785, 0.3469, 0.8207], ["O", 0.838, 0.1614, 0.6639], ["O", 0.0451, 0.163, 0.7595], ["O", 0.6673, 0.8711, 0.6639], ["Be", 0.4763, 0.1291, 0.6781], ["O", 0.1941, 0.8764, 0.8666], ["O", 0.4857, 0.633, 0.8573], ["Be", 0.8204, 0.5038, 0.9517], ["O", 0.8718, 0.0245, 0.7125], ["Be", 0.7849, 0.6564, 0.7825], ["O", 0.6269, 0.2496, 0.7579], ["O", 0.3582, 0.6562, 0.6639], ["O", 0.2922, 0.5472, 0.9084], ["O", 0.4334, 0.4045, 0.8154], ["Ti", 0.3646, 0.043, 0.8765], ["Be", 0.159, 0.3035, 0.7], ["O", 0.5094, 0.0536, 0.9633], ["O", 0.1769, 0.1929, 0.9113], ["Be", 0.3166, 0.8109, 0.748], ["Be", 0.7936, 0.2807, 0.7588], ["Be", 0.3089, 0.291, 0.8895], ["O", 0.1738, 0.1917, 0.8106], ["O", 0.6666, 0.5085, 0.7699], ["O", 0.829, 0.6553, 0.6657], ["O", 0.8014, 0.3955, 0.867], ["O", 0.9684, 0.4516, 0.6656], ["Be", 0.9376, 0.4925, 0.6987], ["O", 0.7388, 0.723, 0.9131], ["Ti", 0.671, 0.4778, 0.6859], ["Be", 0.8999, 0.984, 0.8444], ["O", 0.4465, 0.6124, 0.7705], ["Be", 0.0323, 0.8682, 0.7488], ["O", 0.9949, 0.5465, 0.9623], ["O", 0.2197, 0.6562, 0.764], ["O", 0.886, 0.0376, 0.8116], ["Be", 0.6015, 0.4817, 0.8046], ["O", 0.1588, 0.7066, 0.9144], ["Be", 0.9795, 0.3051, 0.6773], ["Be", 0.1609, 0.6928, 0.9491], ["Be", 0.0345, 0.1382, 0.7933], ["O", 0.9948, 0.8566, 0.7141], ["O", 0.3012, 0.1434, 0.9631], ["Be", 0.3004, 0.1443, 0.6981], ["O", 0.7986, 0.131, 0.9638], ["O", 0.7854, 0.4468, 0.7129], ["O", 0.3017, 0.5842, 0.8189], ["Be", 0.6801, 0.1808, 0.9496], ["Be", 0.1752, 0.1801, 0.9465], ["O", 0.711, 0.3394, 0.9654], ["Be", 0.0319, 0.7356, 0.8008], ["Be", 0.4835, 0.1013, 0.7416], ["O", 0.6835, 0.6624, 0.8098], ["O", 0.9906, 0.9593, 0.6646], ["O", 0.3973, 0.9637, 0.7616], ["O", 0.487, 0.9981, 0.6635], ["Be", 0.1941, 0.6062, 0.897], ["O", 0.0129, 0.3063, 0.7119], ["O", 0.931, 0.4322, 0.7668], ["O", 0.8201, 0.6507, 0.9641], ["Be", 0.308, 0.6105, 0.7845], ["Be", 0.5317, 0.0164, 0.8354], ["Be", 0.7368, 0.9744, 0.7353], ["O", 0.3267, 0.3066, 0.7581], ["O", 0.3679, 0.0469, 0.915], ["Be", 0.4103, 0.5395, 0.8876], ["Be", 0.6639, 0.409, 0.7434], ["Be", 0.9839, 0.8113, 0.6803], ["O", 0.0612, 0.612, 0.7158], ["O", 0.582, 0.8223, 0.8147], ["Be", 0.957, 0.4603, 0.8023], ["O", 0.282, 0.6343, 0.9625], ["Ti", 0.4917, 0.8238, 0.6933], ["Be", 0.4137, 0.5612, 0.6846], ["Be", 0.6754, 0.2908, 0.8477], ["O", 0.0066, 0.0491, 0.9627], ["O", 0.7962, 0.135, 0.757], ["O", 0.4011, 0.8653, 0.8431], ["O", 0.9588, 0.5893, 0.8197], ["Be", 0.595, 0.7295, 0.7862], ["O", 0.6309, 0.3104, 0.6635], ["Be", 0.5646, 0.2081, 0.794], ["O", 0.3393, 0.1967, 0.8604], ["O", 0.5152, 0.6823, 0.7097], ["Be", 0.1751, 0.7389, 0.697], ["O", 0.7175, 0.8453, 0.9633], ["O", 0.3423, 0.1534, 0.6635], ["O", 0.2121, 0.852, 0.964], ["O", 0.3257, 0.8081, 0.7119], ["O", 0.1289, 0.7983, 0.6669], ["O", 0.507, 0.5019, 0.664], ["O", 0.9736, 0.2563, 0.8871], ["Be", 0.2793, 0.9919, 0.7825], ["Be", 0.1829, 0.1813, 0.8452], ["O", 0.1883, 0.8561, 0.806], ["Be", 0.346, 0.021, 0.95], ["O", 0.6218, 0.3429, 0.8205], ["Be", 0.0308, 0.138, 0.8934], ["Be", 0.7142, 0.7054, 0.9488], ["Be", 0.3665, 0.4889, 0.8342], ["Be", 0.2682, 0.502, 0.9427], ["Be", 0.4277, 0.7308, 0.8348], ["Be", 0.0035, 0.0035, 0.7018], ["Be", 0.5632, 0.466, 0.9266], ["Be", 0.9305, 0.5545, 0.8562], ["O", 0.9432, 0.7524, 0.7743], ["Ti", 0.4302, 0.4829, 0.7402], ["O", 0.5436, 0.5324, 0.959], ["O", 0.0387, 0.0753, 0.8617], ["O", 0.4294, 0.1323, 0.7116], ["O", 0.9302, 0.6711, 0.88], ["Be", 0.446, 0.2679, 0.8293], ["O", 0.5566, 0.133, 0.8597], ["Be", 0.1763, 0.1494, 0.7472]]}, "definitions": "The barrier for holes is the channel's valence edge less the insulator's, and that for electrons is the insulator's conduction edge less the channel's. By our own rule, the glass's valence edge passes over one filled level for every 20 anions, which in oxides usually puts it 0.2 to 0.7 eV under the highest, and with nitrogen can put it further. Its conduction edge passes over up to as many empty levels that are spread over fewer than ten atoms.", "run_times": ["r²SCAN and HSE06 on the channel's crystal (8 atoms): 8 s on 16 vCPUs (Intel Xeon).", "melt, quench and vibrations of the glass with PET-MAD, 6 runs (143 atoms): 4,485 to 5,767 s each on 4 vCPUs (AMD EPYC).", "r²SCAN relaxation of the glass in the DFT code, 6 runs (143 atoms): 129 to 551 s each on 16 vCPUs (AMD EPYC, Intel Xeon).", "levels of the glass in the DFT code, once with HSE06 and twice with dielectric-dependent PBE0, 6 runs (143 atoms): 207 to 788 s each on 16 vCPUs (AMD EPYC, Intel Xeon).", "melt and quench of the insulator on the channel with PET-MAD, 10 runs (312 atoms): 1,276 to 2,235 s each on 16 vCPUs (AMD EPYC, Intel Xeon).", "r²SCAN relaxation of the stack in the DFT code, 10 runs (408 atoms): 140 to 283 s each on 16 vCPUs (AMD EPYC, Intel Xeon)."]}